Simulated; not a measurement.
{"formula": "Ba2Mg12Si7", "space_group": "P-3", "property": "elastic stiffness", "method": {"name": "r²SCAN, from the stresses under strains of about 1% with the atoms relaxed, at 0 K", "program": "dft", "known_error": "In our tests of r²SCAN on semiconductors and insulators without moments, the bulk modulus was typically 6% from the measured one (167 crystals), and the shear modulus 4%, mostly too high (57). The strained cells have tetrahedra with Blöchl's correction."}, "notes": ["The constants are the independent ones, in Voigt's notation, with x along a and y in the plane of a and b.", "The first three moduli are a polycrystal's, as Hill's means of Reuss's and Voigt's bounds, and they give the sound speeds and the Debye temperature. The hydrostatic bulk modulus is a single crystal's, in the limit of zero pressure. The minimum conductivity is Cahill's estimate of what vibrations alone would carry in the same solid fully disordered, at high temperature, and isn't the crystal's.", "An elastically stable crystal can still have unstable vibrations."], "caution": "The crystal's structure or ground state is in some doubt; see the notes after the results.", "structure": {"cell": {"a": 11.033, "c": 4.412}, "sites": [["Ba", "2d", "1/3", "2/3", 0.2426], ["Mg", "6g", 0.0509, 0.4291, 0.7481], ["Mg", "6g", 0.1111, 0.2542, 0.2402], ["Si", "1a", 0, 0, 0], ["Si", "6g", 0.1123, 0.7038, 0.7446]], "relaxed_in": "r²SCAN", "starting_structure": "a calculated one from the Alexandria database"}, "values": {"bulk_modulus_GPa": 52.9, "shear_modulus_GPa": 42.9, "young_modulus_GPa": 101, "poisson_ratio": 0.18, "elastically_stable": true, "elastic_constants_GPa": {"C11": 116, "C12": 26.9, "C13": 20.7, "C33": 109, "C44": 40.4, "C14": -1.1, "C15": 3.7}, "density_g_per_cm3": 2.72, "hydrostatic_bulk_modulus_GPa": 52.8, "bulk_modulus_bounds_GPa": [52.8, 53.0], "shear_modulus_bounds_GPa": [42.7, 43.1], "universal_anisotropy_index": 0.05, "bulk_over_shear_modulus": 1.23, "young_moduli_along_x_y_z_GPa": [106, 106, 103], "linear_compressibilities_along_x_y_z_per_TPa": [6.02, 6.02, 6.89], "longitudinal_sound_speed_km_per_s": 6.36, "transverse_sound_speed_km_per_s": 3.97, "mean_sound_speed_km_per_s": 4.37, "debye_temperature_K": 464, "minimum_lattice_thermal_conductivity_W_per_m_K": 1.0}, "ground_state": {"method": "r²SCAN", "program": "dft", "energy_above_hull_meV_per_atom": 15, "magnetic_order": "none"}, "notes_on_the_results": {"notes": ["The remaining notes are on the crystal's structure and ground state.", "Another structure of this formula, one built by analogy with a form of Ba₂Mg₁₂Pt₇, in space group P-6, lies 10 meV per atom below the crystal.", "In r²SCAN, a gap as narrow as this crystal's is often half the real one, or less."]}, "run_times": {"this_property": ["r²SCAN relaxation in a fixed cell for the elastic constants, 4 runs (21 atoms, 540 k-points): from 57 s to 83 s (both of those: 3 steps) on 16 vCPUs (AMD EPYC), summing to 4.8 min."]}}